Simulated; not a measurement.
{"formula": "B8O", "space_group": "P2_1/m", "property": "electric field gradients and quadrupole couplings", "method": {"name": "r²SCAN", "program": "dft", "known_error": "In our tests on 74 crystals, 83 quadrupole couplings of various elements lay typically 10% from the measured ones, and within 25% four times in five, though small ones can be far off."}, "notes": ["The gradients are for atoms at rest. Vzz is the tensor's principal value of largest size. A coupling is the size of eQVzz/h, for the isotope's tabulated quadrupole moment Q (Stone, IAEA, INDC(NDS)-0833, 2021). A site's number counts its element's sites in the structure's order.", "The remaining notes are on the crystal's structure and ground state.", "The gap in r²SCAN is typically 20 to 30% too narrow, by our tests."], "values": {"sites": {"B1": {"Vzz_1e21_V_per_m2": 1.1, "asymmetry": 0.26, "Vzz_axis": "at 55° to its shortest bond (to B)", "isotope": "11B", "quadrupole_coupling_size_MHz": 1.08, "highest_NQR_line_MHz": 0.546}, "B2": {"Vzz_1e21_V_per_m2": 1.0, "asymmetry": 0.4, "Vzz_axis": "towards a neighbouring O", "isotope": "11B", "quadrupole_coupling_size_MHz": 0.986, "highest_NQR_line_MHz": 0.506}, "B3": {"Vzz_1e21_V_per_m2": -1.45, "asymmetry": 0.39, "Vzz_axis": "towards a neighbouring B", "isotope": "11B", "quadrupole_coupling_size_MHz": 1.43, "highest_NQR_line_MHz": 0.73}, "B4": {"Vzz_1e21_V_per_m2": -1.21, "asymmetry": 0.32, "Vzz_axis": "along c (towards a neighbouring B)", "isotope": "11B", "quadrupole_coupling_size_MHz": 1.19, "highest_NQR_line_MHz": 0.605}, "B5": {"Vzz_1e21_V_per_m2": -1.23, "asymmetry": 0.39, "Vzz_axis": "along c (towards a neighbouring B)", "isotope": "11B", "quadrupole_coupling_size_MHz": 1.21, "highest_NQR_line_MHz": 0.62}, "B6": {"Vzz_1e21_V_per_m2": -1.2, "asymmetry": 0.01, "Vzz_axis": "towards a neighbouring B", "isotope": "11B", "quadrupole_coupling_size_MHz": 1.18, "highest_NQR_line_MHz": 0.588}, "B7": {"Vzz_1e21_V_per_m2": 1.23, "asymmetry": 0.2, "Vzz_axis": "towards a neighbouring O", "isotope": "11B", "quadrupole_coupling_size_MHz": 1.21, "highest_NQR_line_MHz": 0.609}, "B8": {"Vzz_1e21_V_per_m2": 1.24, "asymmetry": 0.02, "Vzz_axis": "towards a neighbouring O", "isotope": "11B", "quadrupole_coupling_size_MHz": 1.22, "highest_NQR_line_MHz": 0.61}, "B9": {"Vzz_1e21_V_per_m2": -1.36, "asymmetry": 0.25, "Vzz_axis": "towards a neighbouring B", "isotope": "11B", "quadrupole_coupling_size_MHz": 1.33, "highest_NQR_line_MHz": 0.672}, "B10": {"Vzz_1e21_V_per_m2": -1.25, "asymmetry": 0.3, "Vzz_axis": "towards a neighbouring B", "isotope": "11B", "quadrupole_coupling_size_MHz": 1.22, "highest_NQR_line_MHz": 0.621}, "B11": {"Vzz_1e21_V_per_m2": 1.44, "asymmetry": 0.13, "Vzz_axis": "at 54° to its shortest bond (to B)", "isotope": "11B", "quadrupole_coupling_size_MHz": 1.42, "highest_NQR_line_MHz": 0.71}, "B12": {"Vzz_1e21_V_per_m2": 1.11, "asymmetry": 0.25, "Vzz_axis": "towards a neighbouring O", "isotope": "11B", "quadrupole_coupling_size_MHz": 1.09, "highest_NQR_line_MHz": 0.549}, "B13": {"Vzz_1e21_V_per_m2": 1.22, "asymmetry": 0.15, "Vzz_axis": "towards a neighbouring O", "isotope": "11B", "quadrupole_coupling_size_MHz": 1.2, "highest_NQR_line_MHz": 0.603}, "B14": {"Vzz_1e21_V_per_m2": 1.14, "asymmetry": 0.17, "Vzz_axis": "towards a neighbouring O", "isotope": "11B", "quadrupole_coupling_size_MHz": 1.11, "highest_NQR_line_MHz": 0.56}, "B15": {"Vzz_1e21_V_per_m2": -1.3, "asymmetry": 0.2, "Vzz_axis": "towards a neighbouring B", "isotope": "11B", "quadrupole_coupling_size_MHz": 1.27, "highest_NQR_line_MHz": 0.64}, "B16": {"Vzz_1e21_V_per_m2": -1.16, "asymmetry": 0.13, "Vzz_axis": "towards a neighbouring B", "isotope": "11B", "quadrupole_coupling_size_MHz": 1.14, "highest_NQR_line_MHz": 0.573}, "O1": {"Vzz_1e21_V_per_m2": -14.3, "asymmetry": 0.05, "isotope": "17O", "quadrupole_coupling_size_MHz": 8.83, "highest_NQR_line_MHz": 2.65}, "O2": {"Vzz_1e21_V_per_m2": -14.0, "asymmetry": 0.04, "isotope": "17O", "quadrupole_coupling_size_MHz": 8.66, "highest_NQR_line_MHz": 2.6}, "O3": {"Vzz_1e21_V_per_m2": -13.5, "asymmetry": 0.08, "isotope": "17O", "quadrupole_coupling_size_MHz": 8.34, "highest_NQR_line_MHz": 2.5}}}, "structure": {"cell": {"a": 7.336, "b": 5.301, "c": 10.24, "beta": 92.39}, "sites": [["B", "2e", 0.0318, 0.25, 0.1989], ["B", "2e", 0.0452, 0.25, 0.6871], ["B", "2e", 0.2424, 0.25, 0.7965], ["B", "2e", 0.2439, 0.25, 0.9609], ["B", "2e", 0.2488, 0.25, 0.2963], ["B", "2e", 0.2492, 0.25, 0.4611], ["B", "2e", 0.4508, 0.25, 0.0633], ["B", "2e", 0.4498, 0.25, 0.5669], ["B", "4f", 0.0759, 0.0847, 0.0456], ["B", "4f", 0.0807, 0.0806, 0.5433], ["B", "4f", 0.1764, 0.5302, 0.6989], ["B", "4f", 0.1858, 0.5106, 0.1986], ["B", "4f", 0.3086, 0.5121, 0.0567], ["B", "4f", 0.3092, 0.5156, 0.5584], ["B", "4f", 0.4116, 0.0802, 0.7139], ["B", "4f", 0.4173, 0.0837, 0.2094], ["O", "2e", 0.6282, 0.25, 0.5032], ["O", "2e", 0.6314, 0.25, 0.0035], ["O", "2e", 0.8666, 0.25, 0.7429]], "relaxed_in": "r²SCAN", "starting_structure": "a calculated one from the Materials Project"}, "ground_state": {"method": "r²SCAN", "program": "dft", "energy_above_hull_meV_per_atom": 20, "magnetic_order": "none"}, "notes_on_the_results": {"notes": ["By Löwdin's projections, B11's p orbital along the axis of Vzz holds 0.69 electrons, and the two across it 0.78 each on average; B3's p orbital along the axis of Vzz holds 0.94 electrons, and the two across it 0.72 each on average; B9's p orbital along the axis of Vzz holds 0.94 electrons, and the two across it 0.73 each on average. These counts move charge from anions to cations, so they compare only between sites with like neighbours, and to about 0.03 electron. In our tests such counts followed large changes of a gradient, but not always those of about 10%."]}, "run_times": {"this_property": ["r²SCAN single point with electric field gradients (54 atoms, 96 k-points): 9 s on 16 vCPUs (AMD EPYC).", "r²SCAN single point (54 atoms, 96 k-points): 17 s on 16 vCPUs (AMD EPYC).", "Together these used 6.9 vCPU-minutes."]}}